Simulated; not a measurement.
{"formula": "Cs3Ca2HgF9", "space_group": "P-3m1", "property": "electric field gradients and quadrupole couplings", "method": {"name": "r²SCAN", "program": "dft", "known_error": "These runs use's own PAW data, which differ from the ground state's."}, "notes": ["The gradients are for atoms at rest. Vzz is the tensor's principal value of largest size. A coupling is the size of eQVzz/h, for the isotope's tabulated quadrupole moment Q (Stone, IAEA, INDC(NDS)-0833, 2021). A site's number counts its element's sites in the structure's order.", "Spin–orbit coupling is left out, which can move the gradients at and beside Hg. In our tests it moved some heavy elements' by next to nothing, and Bi's in Bi₂Se₃ by over half.", "We haven't compared a gradient at Hg with measurement, so the known error doesn't cover it.", "The remaining notes are on the crystal's structure and ground state.", "The gap of a halide in r²SCAN is typically 25 to 35% too narrow, by our tests.", "With spin–orbit coupling a gap in r²SCAN is usually too narrow, so it needn't be nearer the real one than the gap without."], "structure": {"cell": {"a": 6.417, "c": 7.868}, "sites": [["Cs", "1a", 0, 0, 0], ["Cs", "2d", "1/3", "2/3", 0.3387], ["Ca", "2d", "1/3", "2/3", 0.8386], ["Hg", "1b", 0, 0, 0.5], ["F", "3e", 0.5, 0, 0], ["F", "6i", 0.1693, 0.8307, 0.6706]], "relaxed_in": "r²SCAN", "starting_structure": "a calculated one from the Alexandria database"}, "values": {"sites": {"Cs1": {"Vzz_1e21_V_per_m2": -0.43, "asymmetry": 0.0, "isotope": "133Cs", "quadrupole_coupling_size_MHz": 0.036, "highest_NQR_line_MHz": 0.008}, "Cs2": {"Vzz_1e21_V_per_m2": 0.25, "asymmetry": 0.0, "isotope": "133Cs", "quadrupole_coupling_size_MHz": 0.02, "highest_NQR_line_MHz": 0.004}, "Ca": {"Vzz_1e21_V_per_m2": 0.073, "asymmetry": 0.0, "isotope": "43Ca", "quadrupole_coupling_size_MHz": 0.072, "highest_NQR_line_MHz": 0.015}, "Hg": {"Vzz_1e21_V_per_m2": -0.63, "asymmetry": 0.0, "Vzz_axis": "along c", "isotope": "201Hg", "quadrupole_coupling_size_MHz": 5.93, "highest_NQR_line_MHz": 2.97}, "F1": {"Vzz_1e21_V_per_m2": 1.16, "asymmetry": 0.04}, "F2": {"Vzz_1e21_V_per_m2": 6.51, "asymmetry": 0.0}}}, "ground_state": {"method": "r²SCAN", "program": "dft", "energy_above_hull_meV_per_atom": 1, "magnetic_order": "none"}, "run_times": {"this_property": ["r²SCAN single point with electric field gradients (15 atoms, 144 k-points): 14 s on 4 vCPUs (Intel Xeon)."]}}